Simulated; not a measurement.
{"formula": "V5Si3", "space_group": "P6_3/mcm", "property": "dilute substitutional solute", "of": {"solute": "Ga"}, "method": {"name": "r²SCAN supercell, relaxed in a fixed cell and corrected for its strain", "program": "dft", "known_error": "In pure non-magnetic metals, plain r²SCAN missed 22 measured heats of solution by 0.13 eV on average and up to 0.5, 32 changes of volume by 0.6 Å³ and up to 3.8, with transition metals' the worst, and 18 bindings with a vacancy by 0.07 eV and up to 0.2, and all three heats at saturation were 0.3 to 0.7 eV too high; no compound was checked; no magnet was checked in this functional."}, "notes": ["One atom of Ga took the place of one of Si or V in a ferrimagnetic supercell of 96 atoms that repeats every 9.6 Å, and the atoms were relaxed in the fixed cell. Each of three unlike sites was calculated.", "An element's sites are numbered in the order in which the structure lists them.", "The remaining notes are on the crystal's structure and ground state.", "A real form can lie above another if it is made at high pressure or temperature. DFT can also misrank two forms, as r²SCAN puts rutile above anatase, and hcp Co above bcc.", "r²SCAN can give a metal moments that are too large, or that the real one lacks, and can choose the wrong order."], "caution": "The crystal's structure or ground state is in some doubt; see the notes after the results.", "structure": {"cell": {"a": 7.106, "c": 4.802}, "sites": [["V", "4d", "1/3", "2/3", 0], ["V", "6g", 0.2463, 0, 0.25], ["Si", "6g", 0.6047, 0, 0.25]], "relaxed_in": "r²SCAN", "starting_structure": "a calculated one from the Materials Project"}, "values": {"replaces": "Si", "heat_of_solution_from_its_element_eV": 0.1, "chemical_potential_of_the_replaced_atom_for_that_heat_from_its_element_eV": -0.92, "heat_of_solution_at_saturation_eV": 0.38, "change_of_volume_Å3_per_solute_atom": 2.6}, "ground_state": {"method": "r²SCAN", "program": "dft", "energy_above_hull_meV_per_atom": 45, "magnetic_order": "ferrimagnetic", "kind_of_order_is_decided_in_this_method": false}, "notes_on_the_results": {"notes": ["Its heat of solution on Si is 0.10 eV, counted from α-Ga (space group Cmce). That is for the growth of the host that favours the solute most, with a chemical potential, counted from the element at 0 K, of −0.92 eV for Si, in equilibrium with solid V₃Si from the Materials Project. The heat would be 0.96 eV on V2 and 1.48 eV on V1, in the growth that favours each. So those differences needn't be site preferences. The Ga prefers the site of Si to that of V2 by 1.09 eV where the host is grown poorest in Si, and the site of Si to that of V2 by 0.49 eV where it is poorest in V. At saturation the heat on Si is 0.38 eV, with chemical potentials, counted from the elements at 0 K, of −0.28 eV for Ga and −0.92 eV for Si, in equilibrium with solid V₃Si from the Materials Project and solid V₂Ga₅ from the Materials Project. The higher the heat at saturation, the less dissolves.", "With the Ga on Si, relaxing moves the nearest atoms: 9 V by 0.04 Å outwards on average; 2 Si by 0.01 Å inwards. The Ga stays on the site, and as nearest neighbours has 9 V at 2.49 to 2.67 Å and 2 Si at 2.82 Å. By the cell's stress and the host's bulk modulus, each atom of Ga would swell the crystal by 2.6 Å³, or 20% of a mean atom's volume. The Ga has next to no moment. It leaves the crystal's net moment as it is.", "On V2 the Ga would change the volume by +2.4 Å³, ends 0.57 Å off the site, and has 4 Si at 2.48 to 2.94 Å and 6 V at 2.63 to 2.86 Å. On V1 it would change the volume by +2.5 Å³, and has 2 V at 2.41 Å and 6 Si at 2.55 Å.", "No site between the atoms was calculated. Each cell was relaxed again after the Ga had been pushed 0.3 Å off its place, so that no symmetry could hold it. That gained no more than 0.02 eV. A lower form may still have been missed. Zero-point motion and the entropy of vibrations are left out.", "The remaining notes are on the crystal's structure and ground state.", "The crystal lies 45 meV per atom above another structure of this formula, a measured one (COD 1539602) in space group I4/mcm.", "The magnetic order is undecided, since the lowest states are too close to rank with confidence."]}, "run_times": {"this_property": ["Choice of a supercell: 2 s on 16 vCPUs (AMD EPYC).", "r²SCAN single point (16 atoms, 900 k-points, spin-polarised): 22 s on 16 vCPUs (AMD EPYC).", "r²SCAN single point, 5 runs (spin-polarised): from 17 s (16 atoms, 900 k-points) to 9.3 min (96 atoms, 150 k-points) on 16 vCPUs (AMD EPYC), summing to 25 min.", "r²SCAN relaxation in a fixed cell, 9 runs (96 atoms, 3×3×3 k-mesh, spin-polarised): from 2.9 min (4 steps) to 8.5 min (6 steps) on 16 vCPUs (AMD EPYC), summing to 45 min.", "Together these used 19 vCPU-hours.", "Its runs, timed or not, include those on the perfect crystal, but not any shared ones behind its elements' energies and its competing phases."]}}